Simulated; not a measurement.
{"formula": "CrB", "space_group": "Cmcm", "property": "relaxed structure and ground state", "method": {"name": "B3LYP", "program": "dft", "in_general": "The crystal is relaxed with density functional theory in a plane-wave PAW code, using B3LYP, a hybrid functional that was fitted to molecules, with a fifth of exact exchange, with spin. DFT starts from a learned potential's guess (PET-MAD or PET-OMat) where that lies near the starting structure, and from the starting structure too where the guess goes far. A few collinear magnetic orders are tried wherever a moment survives, and the relaxation keeps the starting symmetry unless such an order lowers it. All this is at 0 K, for perfectly ordered crystals, without zero-point energy, spin–orbit coupling, a Hubbard U or long-range dispersion forces. Here r²SCAN relaxes each crystal first and searches its magnetic orders. B3LYP then relaxes it again on a coarser k-mesh, and its energy is corrected to the usual mesh by the change that r²SCAN shows between the two. In HSE06, where we tested it, that leaves an error of about 2 meV per atom in an insulator, and up to 20 in a metal. Where both functionals give a crystal no moments and a gap of over 0.15 eV, and r²SCAN shows that the coarser mesh displaces its structure, that is corrected in the same way.", "caveats": ["In a magnetic alloy or element, B3LYP has several states of the d orbitals, and one of lower symmetry may lie below this one. In our tests in HSE06 one did in four of eight such metals, by 0.04 to 0.21 eV per atom."]}, "notes": ["B3LYP began from r²SCAN's result, and ran on a coarser k-mesh. Its energy is corrected to the usual mesh by the change that r²SCAN shows between the two, which in a metal leaves it uncertain by 5 to 20 meV per atom."], "structure": {"cell": {"a": 2.931, "b": 7.909, "c": 2.943}, "sites": [["Cr", "4c", 0, 0.1457, 0.25], ["B", "4c", 0, 0.4365, 0.25]], "relaxed_in": "B3LYP", "starting_structure": "a measured one from the Crystallography Open Database", "before_relaxation": {"space_group": "Cmcm", "cell": {"a": 2.969, "b": 7.858, "c": 2.932}, "sites": [["Cr", "4c", 0, 0.1445, 0.25], ["B", "4c", 0, 0.435, 0.25]]}}, "values": {"volume_Å3_per_atom": 8.53, "density_g_per_cm3": 6.11, "formation_energy_eV_per_atom": -0.075, "band_gap_eV": 0.0, "magnetic_order": "antiferromagnetic", "net_spin_moment_μB_per_formula_unit": 0.0, "largest_atomic_spin_moment_μB": 1.16}, "measured": ["Measured at an unlisted temperature: a = 2.969 Å, b = 7.858 Å and c = 2.932 Å (Wyckoff, Crystal Structures, volume 1, 1963; COD 9008948). The relaxed volume is 0.3% smaller. In the measured cell, the relaxed fractional coordinates put every atom within 0.02 Å of its measured place."], "notes_on_the_results": {"notes": ["Relaxed CrB: space group Cmcm, 4 atoms in the primitive cell, 8.53 Å³ per atom, 6.11 g/cm³", "Neighbours: Cr has 7 B (4 at 2.18, 2 at 2.21 and 1 at 2.30 Å) and 10 Cr at 2.65 to 2.94 Å. B has 2 B at 1.78 Å (111° apart) and 7 Cr (4 at 2.18, 2 at 2.21 and 1 at 2.30 Å).", "Formation energy: −0.075 eV per atom, from antiferromagnetic bcc Cr (space group Im-3m) and α-rhombohedral B (space group R-3m).", "Magnetism: antiferromagnetic, with no net moment. Spins are opposed in half of the Cr–Cr pairs at 2.65 Å and in half at 2.73 Å. The spins form (001) layers 1.5 Å apart, two up and two down. The moments within atomic spheres, whose radii are about 0.4 of each atom's shortest bond and so grow with it, are Cr ±1.16, B ±0.04 μB. This order is the lowest that a search in r²SCAN found from 15 collinear starts. In r²SCAN itself, the best order with opposed spins lies 7.7 meV per Cr below parallel spins.", "A second start, with a U on the open shells, didn't converge in at least one of the states that were compared. So a lower state may have been missed, which can lie 0.2 eV per atom below this one. In a magnetic alloy or element, B3LYP has several states of the d orbitals, and one of lower symmetry may lie below this one. In our tests in HSE06 one did in four of eight such metals, by 0.04 to 0.21 eV per atom.", "This order strains the crystal by up to 0.2% and shifts atoms by up to 0.01 Å, which is averaged out in the structure above.", "r²SCAN had relaxed the crystal to 8.27 Å³ per atom.", "Band gap (B3LYP): none, so it is a metal."]}, "run_times": {"this_calculation": ["r²SCAN single point, 22 runs: from 4 s (4 atoms, 972 k-points, light settings) to 11 s (4 atoms, 864 k-points, spin-polarised, light settings) on 4 vCPUs (AMD EPYC), summing to 2.8 min.", "r²SCAN single point, 8 runs (spin-polarised): from 6 s (8 atoms, 486 k-points, light settings) to 24 s (8 atoms, 3,456 k-points) on 16 vCPUs, summing to 94 s.", "r²SCAN relaxation (4 atoms, 1,200 k-points, 6 steps): 9 s on 4 vCPUs (AMD EPYC).", "r²SCAN relaxation, 6 runs: from 9 s (4 atoms, 6,912 k-points, 7 steps) to 35 s (8 atoms, 486 k-points, spin-polarised, 9 steps) on 16 vCPUs, summing to 1.9 min.", "B3LYP single point, 4 runs: from 47 s (4 atoms, 768 k-points) to 32 min (8 atoms, 384 k-points, spin-polarised) on 16 vCPUs, summing to 39 min.", "B3LYP single point, with its SCF unconverged, 2 runs (8 atoms, 384 k-points, spin-polarised): 58 s to 2.1 min each on 16 vCPUs (AMD EPYC).", "B3LYP relaxation, 2 runs (spin-polarised, 6 steps): 6.2 min (4 atoms, 768 k-points) and 25 min (8 atoms, 384 k-points) on 16 vCPUs (AMD EPYC).", "Together these used 21 vCPU-hours."]}}